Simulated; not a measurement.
{"formula": "LaY3Ti4O12", "space_group": "Pm", "property": "orbital make-up of the electronic states", "method": {"name": "r²SCAN+U (U = 1.4 eV on Ti), with Löwdin's projections of the states", "program": "our DFT code", "known_error": "In our tests on eleven compounds of Cr to Ni, VASP's U, which acts on other orbitals than our DFT code's, gave the d states 1 to 9 points more of the valence edge, in one made the lowest empty state another band's, and moved the d states' centre up by up to 0.4 eV and the anion's p down by up to 0.6 in the five where those were compared, while another choice of orbitals often changes a share by 10 to 60% of itself."}, "notes": ["Our DFT code projects the states on free atoms' orbitals, made orthogonal by Löwdin's method, and our own script averages over energy, so counts and shares are approximate.", "A shell's centre is the mean energy of the middle 80% of its filled states, over all its element's atoms, and its marks are the means around their 10% and 90% points. Its count includes its share of the bonds, so a formally empty shell has one too.", "What a shell has below the lowest energy that is counted, as in the 2s bands of N, O and F, is left out, so its count can be short.", "Energies are from the valence-band top, and states are counted down to −12 eV. A shell may have gaps between its marks, so its centre is a mean and needn't be a level. Weight in a distant band can pull a mark far out, and the centre too.", "The U lowers the filled states of the shell that it acts on and raises the empty ones, so these figures depend on its size.", "The shares of the highest filled and the lowest empty state are means over any states that are degenerate with them. Those within 0.3 eV can differ, since a flatter band nearby can outweigh that state.", "The rest of the states lies in shells that aren't named, such as most elements' outer s, or in no orbital, as between the atoms. Most metals' empty p shells aren't projected on, so their neighbours' counts and shares take in part of that weight.", "The d shells of La and Y are wide enough to take in part of the neighbours' states, so their weight in the filled states can be too high.", "The f shell of La is empty in the free atom, so its count is mixed in from other states, and its weight in the filled states depends much on the projection.", "The remaining notes are on the crystal's structure and ground state.", "r²SCAN+U can choose the wrong magnetic order, or give one to a crystal that really has none.", "A U can give moments to a compound with one d electron that really has none, as it does the metal SrVO₃, and VO₂, whose ions really pair."], "caution": "The crystal's structure or ground state is in some doubt; see the notes after the results.", "structure": {"cell": {"a": 5.4, "b": 7.679, "c": 5.739, "beta": 90.07}, "sites": [["La", "1a", 0.0008, 0, 0.0023], ["Y", "1a", 0.4608, 0, 0.4928], ["Y", "1b", 0.5015, 0.5, 0.6359], ["Y", "1b", 0.9574, 0.5, 0.1442], ["Ti", "2c", 0.4797, 0.2554, 0.0654], ["Ti", "2c", 0.984, 0.2526, 0.5677], ["O", "1a", 0.5758, 0, 0.1068], ["O", "1a", 0.8625, 0, 0.5871], ["O", "1b", 0.103, 0.5, 0.5274], ["O", "1b", 0.3534, 0.5, 0.0197], ["O", "2c", 0.1822, 0.2031, 0.2673], ["O", "2c", 0.2984, 0.1979, 0.7487], ["O", "2c", 0.6796, 0.311, 0.3721], ["O", "2c", 0.7877, 0.3105, 0.8758]], "relaxed_in": "r²SCAN+U (U = 1.4 eV on Ti)", "starting_structure": "a calculated one from the Materials Project"}, "values": {"filled_shells": {"La 5d": {"electrons_per_atom": 1.2, "centre_eV": -5.43, "lower_mark_eV": -6.7, "upper_mark_eV": -3.7}, "La 4f": {"electrons_per_atom": 0.3, "centre_eV": -4.17, "lower_mark_eV": -6.0, "upper_mark_eV": -1.0}, "Y 4d": {"electrons_per_atom": 1.2, "centre_eV": -5.44, "lower_mark_eV": -6.7, "upper_mark_eV": -3.8}, "Ti 3d": {"electrons_per_atom": 2.1, "centre_eV": -3.63, "lower_mark_eV": -6.4, "upper_mark_eV": -0.1}, "O 2p": {"electrons_per_atom": 5.0, "centre_eV": -4.93, "lower_mark_eV": -6.5, "upper_mark_eV": -3.6}}, "shares_within_0.3_eV_of_the_valence_band_top_percent": {"Ti 3d": 77, "O 2p": 17, "Y 4d": 3, "La 5d": 1, "La 4f": 1, "the rest": 2}, "shares_within_0.3_eV_of_the_conduction_band_bottom_percent": {"Ti 3d": 84, "O 2p": 8, "Y 4d": 4, "La 5d": 2, "La 4f": 1, "the rest": 2}, "shares_of_the_highest_filled_state_percent": {"Ti 3d": 76, "O 2p": 18, "Y 4d": 3, "La 5d": 1, "La 4f": 1, "the rest": 2}, "shares_of_the_lowest_empty_state_percent": {"Ti 3d": 93, "O 2p": 4, "Y 4d": 1, "La 5d": 1, "the rest": 1}, "other_spins_edge_below_the_valence_band_top_eV": 3.09, "other_spins_edge_above_the_conduction_band_bottom_eV": 0.46, "top_and_bottom_have_opposite_spins": false}, "ground_state": {"method": "r²SCAN+U", "program": "our DFT code", "energy_above_hull_meV_per_atom": 10, "magnetic_order": "ferromagnetic"}, "notes_on_the_results": {"notes": ["The remaining notes are on the crystal's structure and ground state.", "The electrons with a U may settle in several states, and this is the lowest that a search found in this cell."]}, "run_times": {"this_property": ["Our DFT code, r²SCAN+U single point with density of states (20 atoms, 100 k-points, 880-point k-mesh for the density of states, spin-polarised): 5.1 min on 16 vCPUs (AMD EPYC)."]}}